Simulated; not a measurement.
{"formula": "Na2SnSiS4", "space_group": "Pmn2_1", "property": "refractive index and optical absorption", "method": {"name": "r²SCAN+rVV10 by independent particles, moved to HSE06's gap, without excitons, local fields, phonons or spin–orbit coupling", "program": "dft", "known_error": "In our tests on 54 crystals with direct gaps over 1.2 eV, it missed the refractive index measured below the gap by 3% on average, while Abbe numbers were about a quarter too high, and absorption near the edge was often only half the measured."}, "notes": ["The onsets share the error of HSE06's gap. In our tests on 150 semiconductors to which it gave 1 to 4 eV, HSE06 missed the measured gap by 0.3 eV on average, and was up to about 1 eV too narrow in ionic ones.", "Coordinates of k are in the reciprocal axes of the conventional cell.", "The remaining notes are on the crystal's structure and ground state.", "The gap in r²SCAN+rVV10 is typically 20 to 30% too narrow, by our tests."], "caution": "Some of these results are doubtful; see the notes after them.", "values": {"refractive_index_at_long_wavelengths": 2.33, "electronic_permittivity": 5.44, "refractive_index_at_589_nm": 2.53, "refractive_index_at_589_nm_by_polarisation": {"along a": 2.85, "along b": 2.3, "along c": 2.42}, "birefringence_at_long_wavelengths": 0.339, "birefringence_at_589_nm": 0.556, "abbe_number": 7.2, "onset_of_direct_absorption_at_1_per_μm_eV": 3.09, "onset_above_band_gap_eV": 0.23, "onset_of_direct_absorption_at_10_per_μm_eV": 3.11, "direct_absorption_at_589_nm_per_μm": 0, "efficiency_of_an_ideal_solar_cell_0.5_μm_thick_by_direct_absorption_percent": 3.3}, "structure": {"cell": {"a": 9.347, "b": 7.005, "c": 5.858}, "sites": [["Na", "4b", 0.2399, 0.1793, 0], ["Sn", "2a", 0, 0.7337, 0.014], ["Si", "2a", 0, 0.3557, 0.5624], ["S", "2a", 0, 0.3843, 0.9288], ["S", "2a", 0, 0.6483, 0.4495], ["S", "4b", 0.1895, 0.2064, 0.4769]], "relaxed_in": "r²SCAN+rVV10", "starting_structure": "a calculated one from the Alexandria database"}, "ground_state": {"method": "r²SCAN+rVV10", "program": "dft", "energy_above_hull_meV_per_atom": 47, "magnetic_order": "none"}, "notes_on_the_results": {"notes": ["Every transition is moved up by 0.44 eV, which makes the least direct gap 3.09 eV, as in HSE06. The band gap in HSE06 is 2.86 eV, and without phonons nothing is absorbed between the two.", "The transition across r²SCAN+rVV10's least direct gap, at the zone-boundary point k = (0.5, 0.5, 0.5), is allowed: its Kane energy 2|p|²/m is 4.69 eV, as a mean over polarisations (14 along a, 0.21 along b and 0.17 along c). Several states lie at each end, and the Kane energy is summed over those at one end.", "Some polarisation reaches 1 per μm at 3.09 eV, and at 3.19 eV all of them do, a spread of 0.10 eV. By axis, it is first reached at 3.09 eV along a, 3.12 eV along b and 3.19 eV along c.", "Up to 10 eV, the mean ε₂, smoothed by 0.1 eV, has peaks of 6.8 at 3.3 eV, 5.3 at 5.0 eV and 6.7 at 7.2 eV.", "Sunlight (AM1.5G) offers 2.7 mA/cm² above the band gap of 2.86 eV, of which a film 500 nm thick on a mirror, with no reflection at its front, absorbs 1.4 by direct transitions. With only the radiative loss of a perfect absorber with that gap, a film's efficiency would be 3.3%.", "Spin–orbit coupling, which is left out, narrows the least direct gap by 0.12 eV, and may move the onsets by as much."]}, "run_times": {"this_property": ["HSE06 single point with band energies (16 atoms, 24 k-points, bands at 6 k-points): 31 s on 16 vCPUs (AMD EPYC).", "r²SCAN+rVV10 single point with independent-particle optics (16 atoms, 54 k-points, 131 bands, k·p interpolation between the k-points): 1.9 min on 4 vCPUs (Intel Xeon).", "r²SCAN+rVV10 single point with independent-particle optics (16 atoms, 54 k-points, 1 k-point for the optics, 32 empty bands): 69 s on 4 vCPUs (Intel Xeon).", "Together these used 20 vCPU-minutes."]}}